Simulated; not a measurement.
{"formula": "Li3SmY2Se6", "space_group": "C2/m", "property": "band gap", "method": {"name": "HSE06, without phonons or spin–orbit coupling", "program": "our DFT code", "known_error": "In our tests on six semiconductors with 4f electrons in the core, HSE06's gap was narrower than the measured one, mostly an edge of absorption, by 0.35 eV on average and by up to 0.6."}, "notes": ["Real 4f levels can lie within the gap, and absorb light below it.", "Coordinates of k are in the reciprocal axes of the conventional cell.", "The remaining notes are on the crystal's structure and ground state.", "Sm is calculated as trivalent, with its 4f electrons held in the core, so their moment and levels are left out. Its PAW file is pslibrary's, regenerated with an added f projector that was set by agreement with VASP.", "Sm's empty 4f level may really lie below the conduction band, and narrow the gap."], "structure": {"cell": {"a": 7.084, "b": 12.27, "c": 6.917, "beta": 109.95}, "sites": [["Li", "2a", 0, 0, 0], ["Li", "4g", 0, 0.3318, 0], ["Sm", "2d", 0, 0.5, 0.5], ["Y", "4h", 0, 0.1666, 0.5], ["Se", "4i", 0.2463, 0, 0.7535], ["Se", "8j", 0.2467, 0.1691, 0.2474]], "relaxed_in": "r²SCAN", "starting_structure": "a calculated one from the Alexandria database"}, "values": {"band_gap_eV": 2.32, "gap_type": "indirect", "valence_top_at": "Γ", "conduction_bottom_at": "zone-boundary point k = (0, 1, 0)", "least_direct_gap_eV": 2.9, "least_direct_gap_at": "zone-boundary point k = (0.5, 0.5, −0.5)"}, "ground_state": {"method": "r²SCAN", "program": "our DFT code", "energy_above_hull_meV_per_atom": 1, "band_gap_eV": 1.92, "magnetic_order_without_4f_moments": "none"}, "run_times": {"this_property": ["Our DFT code, HSE06 single point with band energies (12 atoms, 36 k-points, bands at 3 k-points): 96 s on 16 vCPUs (Intel Xeon)."]}}